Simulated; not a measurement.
{"step": "CoCl* → Co* + Cl*", "covered_by": "Si*, 18 in the cell, or 16.1 a nm²", "face": "CoSi₂(111)", "about": "Part of a network of reactions for the thermal atomic layer deposition of CoSi2 on itself. The slab was cut from the crystal at rev-vdW-DF2's lattice (a = 5.349 Å), and is 10.7 Å thick, with its lowest 50% of atoms held and Si outermost. In rev-vdW-DF2 it had the lowest surface energy of 18 endings of 9 low-index faces that aren't polar, each in its smallest cell, at chemical potentials midway between those of the film's equilibria with its two neighbouring solids. In rev-vdW-DF2's tests of this slab with Cl, CO and an adatom, a finer k-mesh than the energies' moved an energy of adsorption by up to 0.02 eV (1.6%), a wider cell (where the site was the same) by 0.01 eV (1.2%), and more held layers by 0.09 eV (7.5%), where the percentages are of those energies' mean size.", "method": "Plane-wave PAW DFT in our DFT code. rev-vdW-DF2 made the structures and vibrations, from starts that learned potentials proposed, and r²SCAN+rVV10, optB88-vdW and RPBE are single points on those structures. optB88-vdW is close kin to rev-vdW-DF2, so their agreement shows little. RPBE has no dispersion, so it binds large fragments too weakly, to the slab and to each other. A star marks what is adsorbed. Energies are electronic, with no zero-point energy unless they say so. PET-MAD ran with D3 dispersion. The slab is Co36Si72, with its lowest 54 atoms held, in a cell of 1.12 nm² by 30 Å, with a dipole correction. Its k-mesh is 2×2 shifted for structures and 3×3 shifted for energies, which are extrapolated from a Gaussian smearing of 0.2 eV. Each energy had a search for lower electronic states. rev-vdW-DF2's also tested for a magnet, and the other methods have spin only where it found one. In a bond or a structure the slab's atoms are marked (s) and the layer's (l), and z is from the slab's highest atom under the layer alone. Atoms count as bonded within 1.22 times the sum of their covalent radii plus 0.1 Å, and hollows of different stacking aren't told apart. Wavenumbers are with the slab held still, so by the reduced mass the stretch of a bond to one of its atoms is too low, by up to about half where that atom is much the lighter. The layer is held still too, so the stretch of a heavy atom's bond to one of its light atoms can be several times too low. The layer serves as the surface. Its atoms stay near their places in the lowest arrangement found in which all touch the slab, and none of the slab's moves by over about 1.8 Å. Each energy is taken against that layer alone. Whatever the equation names is added to the whole layer. Whether such a layer would form, or last at a process's temperature, isn't tested here. Each reactant and product is at its lowest found, in a cell of its own with the whole layer.", "the_layer_alone_in_rev-vdW-DF2": {"copies_by_their_bonds": {"Si to 1 Si": 9, "Si to 1 Co and 3 Si": 9}, "contacts_of_bonding_length_between_copies": {"Si–Si": 27}}, "search": "The learned potential PET-MAD began 18 scans and 40 guesses with the bonds half made, and refined the lowest. DFT tried 1 of its lowest paths, and a lower one may exist. Moves between sites are taken to be faster than the step.", "known_errors": ["Against 15 barriers of small molecules on Ru, Rh, Ir and NiAl, derived from measurements (three are those of functionals that match molecular beams, one of them RPBE), the mean absolute error was 0.41 eV (46% of the mean size) in rev-vdW-DF2, 0.50 (55%) in r²SCAN+rVV10, 0.35 (39%) in optB88-vdW and 0.16 (18%) in RPBE. On average rev-vdW-DF2 put the 7 from the gas 0.56 eV (77%) too low, the 5 splittings on the surface 0.29 eV (31%) too low and the 3 recombinations 0.28 eV (22%) too high. In rev-vdW-DF2, 29 differences between them of over 0.2 eV (0.87 on average) were 58% off, and 86% had the right sign. So rev-vdW-DF2 missed our pass mark (0.2 eV and 25%, with differences under 50% off and 85% right in sign). RPBE met it. Trends between faces are barely tested. No measured case had a halogen, a precursor or a large ligand, or was on Mo or a silicide.", "In all 26 whole reactions that were checked against tabulated enthalpies (of metal halides, carbonyls and RuO₄), all four methods put the way from the gaseous precursor to the film too far uphill, by a mean 1.6 to 1.9 eV a molecule (47% to 57% of the mean size). Their spread doesn't show this error, and how it's shared among the steps is unknown.", "That check is of clean faces. Among spectators only two values were checked, water's binding among O on Ru and CO's barrier to burning among O on Rh (with 0.44 of a layer, against the measured 0.5), and the mean absolute error was 0.18 eV (20% of the mean size) in rev-vdW-DF2, 0.33 (37%) in r²SCAN+rVV10, 0.18 (21%) in optB88-vdW and 0.27 (30%) in RPBE. These are too few for a pass.", "A lower arrangement may exist. A fragment that is no step's reactant has seldom had such a start.", "Of 161 random states and tops on covered faces, a search twice as long from another seed found one lower by over 0.1 eV for 29 (18%), by 1.12 eV at most, and only a higher one for 25. It found one for 1 of the 2 that had none.", "In 14 random cases with no spin in the narrower cells, VASP's r²SCAN+rVV10 gave the saddles' heights over their two ends within 0.008 eV of this program's on average (1.0% of their mean size), and 0.04 eV at worst."], "outcome": "The top is a saddle that was converged on DFT's forces, with a negative curvature along its mode. DFT relaxations from its two sides gave the structures before and after it. Those could stop at 0.05 eV/Å, so either may be a shelf and no true minimum.", "top_above_the_reactants_eV": {"covered": {"rev-vdW-DF2": 0.35, "r²SCAN+rVV10": 0.36, "optB88-vdW": 0.42, "RPBE": 0.37, "range": "0.07 eV, 19% of their mean size (0.07 eV without RPBE)"}, "clean": {"r²SCAN+rVV10": 0.17, "optB88-vdW": 0.46, "RPBE": 0.52}}, "top_above_the_products_eV": {"covered": {"rev-vdW-DF2": 0.33, "r²SCAN+rVV10": 0.33, "optB88-vdW": 0.34, "RPBE": 0.33, "range": "0.01 eV, 3% of their mean size (0.01 eV without RPBE)"}, "clean": {"r²SCAN+rVV10": 0.51, "RPBE": 0.5}}, "reaction_energy_eV": {"covered": {"rev-vdW-DF2": 0.02, "r²SCAN+rVV10": 0.03, "optB88-vdW": 0.08, "RPBE": 0.04, "range": "0.06 eV, of values near zero (0.06 eV without RPBE)", "signs": "too near zero to tell"}, "clean": {"rev-vdW-DF2": -0.01, "r²SCAN+rVV10": -0.33, "optB88-vdW": 0.01, "RPBE": 0.02}}, "rise_of_the_top_from_the_clean_face_eV": {"r²SCAN+rVV10": 0.51, "optB88-vdW": 0.24, "RPBE": 0.17, "signs": "agree"}, "rates": {"about": "By transition-state theory, at kT/h over the highest in free energy of the top and the two sides, with no tunnelling, diffusion or count of equivalent paths. Where two fragments meet, a constant is per site, and is to be multiplied by both coverages. The adsorbate's atoms vibrate harmonically on a rigid slab, with imaginary modes and those under 50 cm⁻¹ raised to that, which understates the entropy of what is loosely bound. They leave out the layer's own vibrations and the entropy of its arrangements.", "°C": [200, 300, 400], "forward": {"rev-vdW-DF2_zero_point_change_to_the_top_eV": -0.01, "rev-vdW-DF2_prefactor_over_the_top_at_300_°C_per_s": "3.5e+12", "log10_rate_constant_per_s": {"rev-vdW-DF2": [9.0, 9.6, 10.1], "r²SCAN+rVV10": [8.8, 9.5, 9.9], "optB88-vdW": [8.2, 9.0, 9.5], "RPBE": [8.7, 9.4, 9.9], "range": [0.8, 0.6, 0.6], "range_without_RPBE": [0.8, 0.6, 0.6]}}, "backward": {"rev-vdW-DF2_zero_point_change_to_the_top_eV": -0.01, "rev-vdW-DF2_prefactor_over_the_top_at_300_°C_per_s": "2.9e+12", "log10_rate_constant_per_s": {"rev-vdW-DF2": [9.1, 9.7, 10.1], "r²SCAN+rVV10": [9.0, 9.6, 10.0], "optB88-vdW": [8.9, 9.6, 10.0], "RPBE": [9.1, 9.7, 10.1], "range": [0.2, 0.1, 0.1], "range_without_RPBE": [0.2, 0.1, 0.1]}}}, "in_rev-vdW-DF2": {"apart": {"CoCl*": "Co to 4 Si; Cl to 1 Si", "Co*": "Co to 6 Si", "Cl*": "Cl to 1 Si"}, "along_the_path": {"before": {"eV_against_the_top_on_the_structures_mesh": -0.06, "parting_Co1–Cl2_Å": 2.39, "bonded": "Co to 6 Si; Cl to 1 Si"}, "top": {"eV_against_the_top_on_the_structures_mesh": 0.0, "parting_Co1–Cl2_Å": 2.9, "bonded": "Co to 6 Si; Cl to 1 Si"}, "after": {"eV_against_the_top_on_the_structures_mesh": -0.05, "parting_Co1–Cl2_Å": 3.48, "bonded": "Co to 6 Si; Cl to 1 Si"}}, "at_the_top": {"bonds_to_the_slab_Å": {"Co1–Si(l)": [2.23, 2.24, 2.32, 2.42, 2.46, 2.46], "Cl2–Si(l)": [2.12]}, "bader_charge_e": -0.92, "bader_charges_e": {"Co1": -0.23, "Cl2": -0.69}, "work_function_eV": {"the_layer_alone": 5.13, "with_it": 5.15}, "wavenumbers_cm-1": "27i 67 144 194 207 306", "structure_Å": "Co1 0.00 0.00 2.84; Cl2 0.00 -2.24 4.68; Si(l) -1.94 1.10 2.73; Si(l) 1.94 1.11 2.71; Si(l) -1.82 -1.08 1.58; Si(l) 1.83 -1.06 1.58; Si(l) 0.00 -2.30 2.56; Si(l) 0.01 2.06 1.56"}}, "run_times": ["a search for a fragment's layers with the learned potential PET-MAD (134 atoms): 4,875 s on 16 vCPUs (AMD EPYC).", "anneals by molecular dynamics, and relaxations with a learned potential, and not DFT (126 atoms): 145 s on one shared H100.", "relaxations with a learned potential, and not DFT (126 atoms): 2 s on one shared H100.", "rev-vdW-DF2 relaxation of a slab in our DFT code, 2 runs (126 atoms): 55 to 87 s each on 16 vCPUs (AMD EPYC).", "rev-vdW-DF2 single point on a slab in our DFT code, with a search for lower electronic states, 4 runs (126 to 128 atoms): 33 to 664 s each on 16 vCPUs (AMD EPYC).", "a search for a fragment's poses with the learned potential PET-MAD (128 atoms): 240 s on 16 vCPUs (Intel Xeon).", "a search for a step's saddles with the learned potential PET-MAD (128 atoms): 1,955 s on 16 vCPUs (Intel Xeon).", "rev-vdW-DF2 search for a saddle and its ends in our DFT code, with the learned potential PET-MAD choosing the steps (128 atoms): 443 s on 16 vCPUs (AMD EPYC).", "r²SCAN+rVV10 single point on a slab in our DFT code, with a search for lower electronic states, 2 runs (126 to 128 atoms): 167 to 220 s each on 16 vCPUs (AMD EPYC).", "optB88-vdW single point on a slab in our DFT code, with a search for lower electronic states, 2 runs (126 to 128 atoms): 64 to 95 s each on 16 vCPUs (AMD EPYC).", "RPBE single point on a slab in our DFT code, with a search for lower electronic states, 2 runs (126 to 128 atoms): 60 to 100 s each on 16 vCPUs (AMD EPYC, Intel Xeon).", "rev-vdW-DF2 force constants of an adsorbate by finite differences in our DFT code (128 atoms): 733 s on 16 vCPUs (Intel Xeon)."]}